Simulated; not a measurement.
{"formula": "K2SrZn2O4", "space_group": "C2/m", "property": "effective masses", "method": {"name": "r²SCAN without spin–orbit coupling or phonons, as the bare bands' conductivity masses, averaged over each edge's carriers at 300 K", "program": "The DFT code and BoltzTraP2 26.3.1", "known_error": "We have no test on bands as narrow as its holes', whose masses depend strongly on the functional, and whose real carriers often hop as small polarons, while in our tests the electrons' masses of 12 semiconductors were 8% off HSE06's."}, "notes": ["A carrier's mass is the harmonic mean over directions.", "The distance to the next band is the least at one k-point, among the states within 0.1 eV of the edge.", "Coordinates of k are in the reciprocal axes of the conventional cell.", "The remaining notes are on the crystal's structure and ground state.", "The gap of an oxide of Zn, Cd, In or tetravalent Sn in r²SCAN is often half the real one."], "values": {"electron_mass_mₑ": 0.44, "electron_masses_by_direction_mₑ": {"at 21° from the normal to the ab plane": 0.33, "along [10−1]": 0.52, "along b": 0.53}, "electron_density_of_states_mass_mₑ": 0.44, "effective_density_of_conduction_states_at_300_K_per_cm3": 7.3e+18, "conduction_bottom_at": "Γ", "distance_to_the_next_conduction_band_eV": 2.78, "hole_mass_mₑ": 6.3, "hole_masses_by_direction_mₑ": {"along b": 4.5, "at 14° from a": 5.8, "at 14° from the normal to the ab plane": 12}, "hole_density_of_states_mass_mₑ": 12, "effective_density_of_valence_states_at_300_K_per_cm3": 1.1e+21, "valence_top_at": "zone-boundary point k = (0, 0, 0.5)", "distance_to_the_next_valence_band_eV": 0.0}, "structure": {"cell": {"a": 12.295, "b": 3.605, "c": 9.029, "beta": 130.73}, "sites": [["K", "4i", 0.1657, 0, 0.7724], ["Sr", "2a", 0, 0, 0], ["Zn", "4i", 0.3604, 0, 0.6315], ["O", "4i", 0.2298, 0, 0.3507], ["O", "4i", 0.4461, 0, 0.1374]], "relaxed_in": "r²SCAN", "starting_structure": "a calculated one from the Alexandria database"}, "ground_state": {"method": "r²SCAN", "program": "dft", "energy_above_hull_meV_per_atom": 9, "magnetic_order": "none"}, "run_times": {"this_property": ["r²SCAN single point with band energies (9 atoms, 81 k-points, bands at 104 k-points): 15 s on 4 vCPUs (Intel Xeon).", "r²SCAN single point with band energies, 4 runs (9 atoms, 81 k-points): from 4 s (bands at 301 k-points) to 13 s (bands at 320 k-points) on 16 vCPUs, summing to 34 s.", "BoltzTraP2, band interpolation and Boltzmann transport (9 atoms, 5 bands, 623 irreducible k-points): 7 s on 4 vCPUs (AMD EPYC).", "Together these used 11 vCPU-minutes."]}}